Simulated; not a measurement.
{"material": "amorphous SiO₂/largely crystalline HfO₂ with an oxide layer of 50% Ca and 50% V", "family": "dipole layers between amorphous silica and largely crystalline hafnia", "design": {"dopant": "V", "codopant": "Ca", "share": 50}, "added_cations_1e14_per_cm2": {"Ca": 3.63, "V": 3.63}, "method": "Learned potentials made this structure. NEP89 quenched the two films, and PET-MAD relaxed them, and then, with every mass set to 25 u, melted the middle of the stack at 5000 K, held it at 3200 K for 4.5 ps, cooled it to 1400 K in 9 ps and then to 100 K, and relaxed it. r²SCAN at 500 eV (PAW, Γ point, dipole correction) then relaxed it for up to 12 steps, towards 0.12 eV/Å. Atoms tagged 0 stayed where the potentials put them, and those tagged 2 moved as one body. The undoped stacks' and crystalline oxides' values were calculated beforehand in the DFT code, with the same PAW files. A threshold shift is the vacuum step of a blank, which is the same stack with a layer of HfO₂, less this stack's.", "check_against_measurements": "This method missed its check: for six elements, differences between mean shifts were 0.32 V off, where 0.25 was allowed and predicting no change gives 0.44. That supports a large change's direction, and not its size. The other quantities are unchecked. No measured shift was compared for Ca. No measured shift was compared for V.", "limits": "There is no silicon channel, gate metal or fixed charge, and the layer was put at the interface by hand. The potentials have no explicit long-range electrostatics. PET-MAD's energies favour large dipoles more than r²SCAN's do, so it probably exaggerates differences between layers. The slab's free faces can set its gap. The melt's height is fixed by an assumed volume for each oxide, which the added thickness mostly repeats.", "note": "This is one small glass. Its step scatters from glass to glass by 0.6 to 1.2 V, depending on the layer, so only the mean of many is a prediction. A state's shares are as the DFT code divides it among the atoms, and another division would give other shares.", "zero_of_the_shifts": "The blank only adds HfO₂ to HfO₂, which should shift nothing, yet its vacuum step lies 0.26 ± 0.05 V from that of the stack with no layer, for an unknown cause. So the zero of these shifts is unsure by about that much, and those from the blank were mostly more negative than the measured ones.", "threshold_shift_of_all_cells_V": {"mean": -0.454, "standard_error": 0.074, "cells": 126, "mean_from_the_stack_with_no_layer": -0.197}, "r2SCAN": {"vacuum_step_hafnia_less_silica_eV": -0.501, "slab_gap_eV": 2.257, "highest_filled_state_shares": {"O": 0.95, "Si": 0.0, "Hf": 0.05, "V": 0.0, "Ca": 0.0}, "lowest_empty_state_shares": {"O": 0.26, "Si": 0.01, "Hf": 0.02, "V": 0.71, "Ca": 0.0}, "threshold_shift_V": -1.117, "largest_force_left_eV_per_angstrom": 0.073, "dopants": {"Ca": {"effective_coordination_number": 5.02, "oxygen_bond_angstrom": 2.335, "share_of_its_oxygens_on_Si": 0.18, "share_of_its_oxygens_on_Hf": 0.76}, "V": {"effective_coordination_number": 4.23, "oxygen_bond_angstrom": 1.768, "share_of_its_oxygens_on_Si": 0.11, "share_of_its_oxygens_on_Hf": 0.72}}, "Si_O_Si_bridges": 45, "oxygens_on_one_Si": 6, "O_O_bonds": 0}, "structure_from_the_learned_potentials": {"cell_angstrom": [10.5, 10.5, 30.0], "elements": "O O O O O O Si Si O Si Si O Si Si O O O Si O O O O O Si O Si O O O O O O Si O O Si Si Si O Si O O O O Si O O O Si O O Si Si Si O Si O O O Si O Si O O O Si O O O Si O O O Hf O Hf O O Hf O O O O O Hf Hf O O O O O O Hf O Hf O O O O Hf O O O O O O Hf Hf Hf Hf O O Hf O O O Hf Hf O O O Hf O O O Hf Hf Hf O Hf O O O Hf Hf O O Hf O O O O O Hf V Ca O O Ca V Ca O O O V V O O Ca O O O O O O O", "tags": "0100101101011100000011111000011001011101100101010000111000100011111111112112211222121222121121121111222111121211222221222121222221211211121121111111111111111111111111", "positions_angstrom": [[6.141, 8.973, 7.743], [10.364, 3.392, 12.498], [9.391, 1.949, 9.503], [10.166, 5.298, 6.697], [0.88, 7.76, 10.34], [6.963, 2.756, 8.855], [8.336, 3.198, 9.634], [0.725, 9.494, 13.595], [1.742, 6.793, 5.925], [4.783, 8.833, 10.839], [8.683, 5.002, 7.303], [8.568, 0.313, 11.532], [8.765, 3.568, 12.676], [2.954, 10.122, 13.016], [5.403, 3.307, 6.898], [3.148, 7.397, 8.102], [1.824, 9.548, 8.426], [3.17, 6.574, 6.697], [3.683, 3.306, 8.875], [4.172, 9.455, 9.492], [6.209, 9.465, 11.236], [8.255, 2.652, 13.886], [9.035, 7.009, 11.387], [3.464, 3.45, 10.479], [4.824, 7.253, 10.628], [0.199, 6.823, 6.447], [8.494, 9.266, 7.019], [4.538, 7.1, 5.968], [6.724, 8.22, 5.448], [4.025, 2.161, 11.294], [4.843, 3.251, 13.65], [7.877, 6.436, 7.082], [0.592, 8.653, 9.013], [1.893, 3.666, 10.796], [10.077, 9.801, 9.496], [9.023, 0.416, 9.964], [0.137, 7.144, 11.638], [6.907, 8.275, 14.204], [7.638, 0.006, 9.257], [7.766, 6.265, 12.085], [3.963, 5.475, 14.99], [3.407, 5.007, 6.948], [8.854, 4.558, 8.876], [0.857, 5.762, 12.028], [5.357, 8.448, 6.386], [8.373, 5.11, 13.044], [4.016, 9.436, 6.728], [3.869, 0.831, 13.544], [8.147, 7.855, 6.237], [7.968, 3.675, 6.617], [6.979, 1.038, 6.91], [7.304, 10.127, 7.73], [4.779, 1.94, 12.715], [5.332, 5.765, 10.343], [7.364, 9.723, 13.568], [4.506, 4.257, 7.864], [0.11, 7.644, 7.849], [5.345, 5.358, 8.778], [6.807, 7.194, 12.998], [3.329, 9.028, 8.176], [9.567, 7.525, 5.469], [6.842, 2.643, 7.245], [8.081, 3.317, 11.221], [1.444, 10.497, 12.48], [3.762, 9.121, 12.076], [7.1, 10.468, 12.162], [4.307, 4.728, 11.041], [5.583, 8.498, 15.073], [6.836, 5.675, 10.908], [1.224, 4.194, 12.183], [0.277, 8.118, 12.926], [2.289, 9.28, 14.317], [10.417, 3.512, 24.55], [3.45, 8.987, 19.033], [9.044, 8.133, 20.255], [10.416, 10.203, 23.025], [5.166, 9.084, 22.738], [8.688, 2.762, 18.696], [5.132, 5.855, 20.312], [5.165, 6.362, 22.539], [5.166, 3.833, 22.729], [6.914, 3.513, 24.548], [10.428, 9.285, 17.169], [8.666, 9.088, 22.732], [5.301, 0.988, 20.294], [6.916, 4.951, 23.019], [10.418, 6.319, 24.49], [10.414, 1.069, 24.502], [4.706, 1.546, 18.424], [1.665, 9.083, 22.733], [10.366, 5.188, 20.887], [4.31, 7.258, 19.203], [1.665, 7.61, 24.122], [3.48, 10.4, 20.798], [3.717, 3.215, 18.116], [8.667, 3.838, 22.736], [8.826, 10.471, 18.978], [10.067, 6.875, 18.377], [3.883, 3.01, 16.099], [7.304, 8.988, 19.431], [5.174, 1.112, 22.541], [8.666, 6.365, 22.536], [3.413, 8.759, 24.552], [7.016, 10.465, 20.913], [5.424, 9.773, 19.092], [0.39, 4.542, 18.317], [8.586, 6.16, 20.374], [1.666, 2.364, 24.127], [10.492, 8.988, 19.14], [5.165, 7.612, 24.125], [3.326, 5.085, 20.973], [6.827, 2.335, 20.081], [10.418, 4.949, 23.019], [3.416, 6.316, 24.494], [1.67, 6.36, 22.536], [10.414, 8.76, 24.549], [3.416, 10.197, 23.024], [8.803, 9.594, 16.112], [6.915, 6.319, 24.493], [6.916, 8.761, 24.551], [8.667, 1.117, 22.541], [1.668, 1.065, 20.449], [1.668, 3.831, 22.732], [1.622, 6.76, 16.604], [3.417, 3.51, 24.549], [3.417, 4.949, 23.019], [8.665, 7.615, 24.121], [5.167, 2.365, 24.123], [3.418, 1.068, 24.494], [8.81, 1.433, 20.315], [1.662, 1.11, 22.544], [6.732, 7.252, 20.156], [1.793, 2.419, 17.719], [6.916, 10.203, 23.026], [8.399, 2.529, 15.84], [10.462, 10.402, 20.888], [6.992, 4.963, 20.967], [8.666, 2.365, 24.128], [7.562, 8.641, 17.486], [0.226, 2.485, 20.402], [6.92, 1.07, 24.501], [1.662, 10.286, 18.912], [3.482, 9.359, 17.098], [1.529, 4.22, 20.216], [7.191, 3.638, 18.64], [3.541, 7.677, 15.559], [7.609, 0.67, 16.148], [6.225, 1.304, 12.422], [8.621, 6.263, 16.715], [1.273, 6.32, 18.121], [5.553, 10.298, 16.777], [1.597, 4.08, 15.758], [6.832, 3.322, 17.002], [8.236, 7.898, 15.093], [3.51, 3.956, 14.685], [0.543, 3.459, 16.844], [2.31, 3.915, 13.341], [9.431, 4.24, 16.178], [1.538, 0.315, 16.64], [10.249, 1.866, 16.304], [2.923, 2.636, 20.089], [7.874, 5.242, 18.594], [2.605, 5.086, 18.593], [5.296, 4.294, 18.954], [1.716, 7.727, 19.208], [10.236, 10.093, 14.656]]}, "structure_after_r2SCAN": {"cell_angstrom": [10.5, 10.5, 30.0], "elements": "O O O O O O Si Si O Si Si O Si Si O O O Si O O O O O Si O Si O O O O O O Si O O Si Si Si O Si O O O O Si O O O Si O O Si Si Si O Si O O O Si O Si O O O Si O O O Si O O O Hf O Hf O O Hf O O O O O Hf Hf O O O O O O Hf O Hf O O O O Hf O O O O O O Hf Hf Hf Hf O O Hf O O O Hf Hf O O O Hf O O O Hf Hf Hf O Hf O O O Hf Hf O O Hf O O O O O Hf V Ca O O Ca V Ca O O O V V O O Ca O O O O O O O", "tags": "0100101101011100000011111000011001011101100101010000111000100011111111112112211222121222121121121111222111121211222221222121222221211211121121111111111111111111111111", "positions_angstrom": [[6.141, 8.973, 7.743], [10.39, 3.393, 12.469], [9.391, 1.949, 9.503], [10.166, 5.298, 6.697], [0.896, 7.756, 10.33], [6.963, 2.756, 8.855], [8.337, 3.197, 9.642], [0.763, 9.521, 13.567], [1.742, 6.793, 5.925], [4.803, 8.833, 10.834], [8.683, 5.002, 7.303], [8.586, 0.314, 11.518], [8.794, 3.548, 12.685], [2.984, 10.17, 12.994], [5.403, 3.307, 6.898], [3.148, 7.397, 8.102], [1.824, 9.548, 8.426], [3.17, 6.574, 6.697], [3.683, 3.306, 8.875], [4.172, 9.455, 9.492], [6.241, 9.444, 11.21], [8.347, 2.626, 13.918], [9.072, 6.994, 11.402], [3.46, 3.449, 10.474], [4.817, 7.25, 10.634], [0.199, 6.823, 6.447], [8.494, 9.266, 7.019], [4.538, 7.1, 5.968], [6.724, 8.22, 5.448], [4.024, 2.146, 11.262], [4.907, 3.281, 13.569], [7.877, 6.436, 7.082], [0.592, 8.653, 9.013], [1.886, 3.671, 10.755], [10.077, 9.801, 9.496], [9.028, 0.418, 9.957], [0.175, 7.137, 11.642], [7.069, 8.297, 14.22], [7.638, 0.006, 9.257], [7.794, 6.26, 12.099], [4.031, 5.599, 14.729], [3.407, 5.007, 6.948], [8.854, 4.558, 8.876], [0.899, 5.762, 12.034], [5.357, 8.448, 6.386], [8.386, 5.087, 13.045], [4.016, 9.436, 6.728], [3.896, 0.872, 13.535], [8.147, 7.855, 6.237], [7.968, 3.675, 6.617], [6.979, 1.038, 6.91], [7.304, 10.127, 7.73], [4.807, 1.961, 12.673], [5.338, 5.764, 10.351], [7.406, 9.744, 13.539], [4.506, 4.257, 7.864], [0.11, 7.644, 7.849], [5.345, 5.358, 8.778], [6.878, 7.207, 13.032], [3.329, 9.028, 8.176], [9.567, 7.525, 5.469], [6.842, 2.643, 7.245], [8.087, 3.306, 11.23], [1.478, 10.52, 12.446], [3.803, 9.151, 12.082], [7.117, 10.462, 12.137], [4.312, 4.723, 11.033], [5.79, 8.52, 15.153], [6.841, 5.691, 10.924], [1.257, 4.186, 12.167], [0.355, 8.128, 12.909], [2.332, 9.338, 14.308], [10.724, 3.378, 24.527], [3.746, 8.912, 19.01], [9.36, 8.014, 20.209], [10.722, 10.068, 23.002], [5.472, 8.95, 22.714], [8.981, 2.67, 18.688], [5.432, 5.768, 20.319], [5.472, 6.228, 22.515], [5.473, 3.698, 22.705], [7.22, 3.378, 24.525], [10.741, 9.197, 17.112], [8.972, 8.953, 22.709], [5.616, 0.878, 20.26], [7.222, 4.816, 22.995], [10.725, 6.184, 24.467], [10.72, 0.934, 24.479], [5.008, 1.492, 18.386], [1.971, 8.948, 22.71], [10.661, 5.068, 20.862], [4.622, 7.197, 19.24], [1.971, 7.476, 24.099], [3.787, 10.291, 20.757], [4.038, 3.173, 18.079], [8.973, 3.703, 22.713], [9.113, 10.359, 18.916], [10.394, 6.754, 18.32], [4.208, 3.263, 16.073], [7.592, 8.851, 19.43], [5.48, 0.977, 22.518], [8.972, 6.23, 22.512], [3.719, 8.624, 24.529], [7.323, 10.347, 20.884], [5.741, 9.698, 19.021], [0.709, 4.415, 18.287], [8.897, 6.052, 20.372], [1.972, 2.229, 24.104], [10.791, 8.889, 19.086], [5.472, 7.477, 24.102], [3.645, 4.938, 20.95], [7.129, 2.224, 20.074], [10.724, 4.814, 22.996], [3.723, 6.181, 24.471], [1.977, 6.225, 22.513], [10.72, 8.625, 24.526], [3.722, 10.062, 23.001], [9.033, 9.532, 16.199], [7.221, 6.184, 24.47], [7.222, 8.626, 24.528], [8.973, 0.983, 22.518], [1.948, 0.953, 20.444], [1.974, 3.696, 22.709], [1.972, 6.72, 16.592], [3.723, 3.375, 24.526], [3.723, 4.814, 22.996], [8.971, 7.48, 24.097], [5.474, 2.23, 24.1], [3.725, 0.933, 24.47], [9.105, 1.304, 20.289], [1.968, 0.976, 22.521], [7.04, 7.158, 20.234], [2.149, 2.358, 17.544], [7.222, 10.068, 23.003], [8.651, 2.472, 15.866], [10.748, 10.271, 20.853], [7.305, 4.822, 20.922], [8.973, 2.23, 24.104], [7.94, 8.393, 17.523], [0.502, 2.359, 20.388], [7.227, 0.936, 24.478], [1.939, 10.214, 18.88], [3.733, 9.319, 17.084], [1.83, 4.124, 20.207], [7.497, 3.573, 18.677], [3.723, 7.737, 15.459], [7.856, 0.612, 16.223], [6.239, 1.298, 12.369], [8.848, 6.221, 16.68], [1.596, 6.25, 18.093], [5.749, 10.35, 16.76], [1.856, 4.066, 15.674], [7.114, 3.26, 17.039], [8.429, 7.922, 15.045], [3.603, 4.047, 14.624], [0.83, 3.401, 16.798], [2.378, 3.884, 13.273], [9.695, 4.172, 16.149], [1.804, 0.262, 16.626], [10.516, 1.808, 16.311], [3.157, 2.53, 19.999], [8.193, 5.173, 18.581], [2.894, 5.029, 18.59], [5.598, 4.227, 18.948], [2.024, 7.658, 19.184], [10.26, 10.11, 14.611]]}, "run_times": ["melt and quench of 2 cells with the learned potential PET-MAD, 64 runs (166 atoms): 2,355 to 5,177 s each on 4 vCPUs (AMD EPYC, Intel Xeon).", "r²SCAN relaxation, 128 runs (166 atoms): 123 to 894 s each on 16 vCPUs (AMD EPYC, Intel Xeon).", "HSE06 single point, 4 runs (166 atoms): 862 to 1,132 s each on 16 vCPUs (Intel Xeon)."]}